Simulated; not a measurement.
{"formula": "Ba2MnTiO6", "space_group": "Fm-3m", "property": "band gap", "method": {"name": "HSE06, without phonons or spin–orbit coupling", "program": "dft", "known_error": "In our tests on 44 magnetic insulators of 3d metals, HSE06 missed the measured gap, mostly an edge of absorption, by 0.7 eV on average, and was usually too wide."}, "notes": ["Whether the gap is direct is judged in the zone of the magnetic cell, which is twice as large as the crystal's primitive cell and folds its bands.", "Excitations within a partly filled d shell can absorb light far below this gap.", "The remaining notes are on the crystal's structure and ground state.", "r²SCAN+U can choose the wrong magnetic order, or give one to a crystal that really has none."], "caution": "The crystal's structure or ground state is in some doubt; see the notes after the results.", "structure": {"cell": {"a": 7.899}, "sites": [["Ba", "8c", 0.25, 0.25, 0.25], ["Mn", "4a", 0, 0, 0], ["Ti", "4b", 0.5, 0.5, 0.5], ["O", "24e", 0.2471, 0, 0]], "relaxed_in": "r²SCAN+U (U = 1.7 eV on Mn and 1.4 eV on Ti)", "starting_structure": "a calculated one from the Alexandria database"}, "values": {"band_gap_eV": 2.82, "gap_type": "direct", "least_direct_gap_eV": 2.82, "sizes_of_the_largest_moments_within_atomic_spheres_μB": {"Mn": 2.67}}, "ground_state": {"method": "r²SCAN+U", "program": "dft", "energy_above_hull_meV_per_atom": 64, "band_gap_eV": 1.74, "magnetic_order": "antiferromagnetic"}, "notes_on_the_results": {"notes": ["The remaining notes are on the crystal's structure and ground state.", "The crystal lies 64 meV per atom above another structure of this formula, one from our own calculations in space group R3m.", "In rougher runs, whose k-points may differ, another magnetic order lies only 1.7 meV per Mn above the one that is given, and has a gap in r²SCAN+U that is about 0.5 eV narrower."]}, "run_times": {"this_property": ["HSE06 single point (20 atoms, 32 k-points, spin-polarised): 30 s on 16 vCPUs (AMD EPYC)."]}}